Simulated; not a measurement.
{"formula": "Ru3RhGa4", "space_group": "Pmmm", "property": "orbital make-up of the electronic states", "method": {"name": "r²SCAN, with Löwdin's projections of the states", "program": "our DFT code", "known_error": "In our tests on 61 crystals, our DFT code and VASP agreed within 0.05 eV on a centre and 1 point on a share nine times in ten, but another choice of orbitals often changes a share by 10 to 60% of itself, and typically moves a centre by 0.1 eV, or by 0.3 for an early metal's d and 0.7 for a metal's p."}, "notes": ["Our DFT code projects the states on free atoms' orbitals, made orthogonal by Löwdin's method, and our own script averages over energy, so counts and shares are approximate.", "A shell's centre is the mean energy of the middle 80% of its filled states, over all its element's atoms, and its marks are the means around their 10% and 90% points. Its count includes its share of the bonds, so a formally empty shell has one too.", "Energies are from the Fermi level, and states are counted down to −12 eV, or −17 for Ga 4s and Ga 4p. A shell may have gaps between its marks, so its centre is a mean and needn't be a level. Weight in a distant band can pull a mark far out, and the centre too.", "Densities of states are of both spins, and are converged to about 5%, except beside narrow peaks and in dips. Those at the Fermi level are averaged over about 0.1 eV, so beside a steep edge they take in its tail.", "The rest of the states lies in shells that aren't named, such as most elements' outer s, or in no orbital, as between the atoms. Most metals' empty p shells aren't projected on, so their neighbours' counts and shares take in part of that weight."], "values": {"filled_shells": {"Ru 4d": {"electrons_per_atom": 7.5, "centre_eV": -2.04, "lower_mark_eV": -5.0, "upper_mark_eV": -0.4}, "Rh 4d": {"electrons_per_atom": 8.4, "centre_eV": -2.6, "lower_mark_eV": -5.1, "upper_mark_eV": -0.9}, "Ga 4s": {"electrons_per_atom": 0.9, "centre_eV": -7.55, "lower_mark_eV": -9.6, "upper_mark_eV": -4.9}, "Ga 4p": {"electrons_per_atom": 2.0, "centre_eV": -4.08, "lower_mark_eV": -8.1, "upper_mark_eV": -1.2}}, "states_at_the_fermi_level_per_eV_per_atom": 0.73, "mean_states_per_eV_per_atom_in_ranges_from_the_fermi_level": {"−1.5 to 0 eV": 1.08, "−0.3 to 0 eV": 0.86, "0 to 0.3 eV": 0.4, "0 to 1.5 eV": 0.25}, "shares_at_the_fermi_level_percent": {"Ru 4d": 79, "Ga 4p": 8, "Rh 4d": 8, "Ga 4s": 1, "the rest": 3}, "states_at_the_fermi_level_per_eV_per_atom_of_its_element": {"Ru 4d": 1.54, "Rh 4d": 0.48, "Ga 4s": 0.016, "Ga 4p": 0.12}}, "structure": {"cell": {"a": 2.994, "b": 4.243, "c": 8.483}, "sites": [["Ru", "1a", 0, 0, 0], ["Ru", "2r", 0, 0.5, 0.2522], ["Rh", "1c", 0, 0, 0.5], ["Ga", "1f", 0.5, 0.5, 0], ["Ga", "1h", 0.5, 0.5, 0.5], ["Ga", "2s", 0.5, 0, 0.2475]], "relaxed_in": "r²SCAN", "starting_structure": "a calculated one from the Alexandria database"}, "ground_state": {"method": "r²SCAN", "program": "our DFT code", "energy_above_hull_meV_per_atom": 3, "magnetic_order": "none"}, "notes_on_the_results": {"notes": ["Within 1.5 eV of the Fermi level the density of states, per eV and atom and averaged over about 0.1 eV, is highest (1.31) at −0.95 eV. It stays above half of that from −2.38 to +0.03 eV, which reaches beyond those 1.5 eV. Within 1.5 eV of the Fermi level it is lowest (0.18) at +1.10 eV."]}, "run_times": {"this_property": ["Our DFT code, r²SCAN single point with density of states (8 atoms, 540 k-points, 2,816-point k-mesh for the density of states): 22 s on 16 vCPUs (AMD EPYC)."]}}